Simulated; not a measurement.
{"formula": "CuNbS3", "space_group": "Pnma", "property": "dielectric response", "method": {"name": "r²SCAN perturbation theory, at 0 K", "program": "dft"}, "notes": ["In our tests on crystals that have gaps under 1.5 eV and no Pb or Bi, the electronic permittivity was up to 40% off.", "Our six compounds of Cu had electronic permittivities 15 to 38% too high.", "The indices and the reflectance, at normal incidence, hold well below the gap and above the vibrations, and the polarisability is by Clausius and Mossotti's relation. A single permittivity is a mean over directions, and the single index and the reflectance follow from the mean electronic permittivity. The principal indices are listed lowest first, and the birefringence is their spread.", "Tensors have x along a and y in the plane of a and b, and a Born tensor is that of the atom at its site's listed position, with a row for each direction of the field. An element's sites are numbered in the structure's order.", "The listed frequencies are harmonic, at Γ and transverse, with each degenerate set given once. Stability away from Γ wasn't calculated.", "The remaining notes are on the crystal's structure and ground state.", "r²SCAN puts Cu's and Ag's filled d levels too high, so such a compound's gap is typically 0.6 to 1.1 eV too narrow, and can close."], "caution": "Some of these results are doubtful; see the notes after them.", "structure": {"cell": {"a": 9.542, "b": 3.512, "c": 11.926}, "sites": [["Cu", "4c", 0.2287, 0.25, 0.2132], ["Nb", "4c", 0.3944, 0.25, 0.8657], ["S", "4c", 0.277, 0.25, 0.3988], ["S", "4c", 0.4182, 0.25, 0.0986], ["S", "4c", 0.4157, 0.25, 0.6748]], "relaxed_in": "r²SCAN", "starting_structure": "a calculated one from the Open Quantum Materials Database"}, "values": {"static_permittivity": 26.8, "electronic_permittivity": 12.4, "ionic_permittivity": 14.3, "refractive_index": 3.52, "principal_refractive_indices": [2.876, 3.371, 4.2], "birefringence": 1.324, "reflectance_below_the_gap": 0.311, "electronic_polarisability_Å3_per_formula_unit": 18.9, "static_permittivity_tensor": [[12.5, 0, 0], [0, 57.9, 0], [0, 0, 9.86]], "electronic_permittivity_tensor": [[11.4, 0, 0], [0, 17.6, 0], [0, 0, 8.27]], "born_charges_e": [{"site": "Cu", "mean": -0.05, "tensor": [[0.25, 0, 0.05], [0, -0.55, 0], [-0.33, 0, 0.15]]}, {"site": "Nb", "mean": 5.02, "tensor": [[2.67, 0, 1.32], [0, 9.04, 0], [0.05, 0, 3.35]]}, {"site": "S1", "mean": -1.74, "tensor": [[-0.89, 0, -0.11], [0, -3.98, 0], [-0.19, 0, -0.33]]}, {"site": "S2", "mean": -2.38, "tensor": [[-1.66, 0, -0.5], [0, -4.07, 0], [-0.26, 0, -1.4]]}, {"site": "S3", "mean": -0.85, "tensor": [[-0.37, 0, -0.57], [0, -0.43, 0], [0.25, 0, -1.76]]}], "infrared_active_frequencies_cm-1": [77, 86, 105, 110, 121, 158, 164, 185, 237, 240, 257, 257, 265, 273, 274, 275, 348, 355, 375, 375, 428, 433], "permittivity_that_each_adds": [0.01, 0.11, 0.0, 4.09, 0.01, 8.65, 0.0, 0.01, 0.02, 0.0, 0.64, 0.13, 0.05, 0.07, 0.1, 0.05, 0.21, 0.01, 0.0, 0.03, 0.15, 0.0], "other_optical_frequencies_cm-1": [34, 49, 52, 65, 67, 85, 91, 109, 110, 112, 113, 139, 149, 182, 194, 194, 200, 232, 238, 254, 257, 259, 260, 261, 273, 275, 275, 276, 280, 358, 359, 374, 376, 425, 436], "highest_polar_longitudinal_frequency_cm-1": 440}, "ground_state": {"method": "r²SCAN", "program": "dft", "energy_above_hull_meV_per_atom": 0, "magnetic_order": "none"}, "notes_on_the_results": {"notes": ["The k-mesh may be coarse for the vibrations. It wasn't refined further, since a small error in their forces would change the static permittivity by under 4%.", "The least direct gap is only 0.54 eV in r²SCAN, whose gaps are usually too narrow, so the electronic permittivity and the figures that grow with it may be too large. In our tests r²SCAN's ε∞ was 7% above measurement in GaAs, but 29% in Cu₂O, whose band edge has d states.", "Of the 14.3 that the ions add to the mean permittivity, 8.65 comes from the vibration at 158 cm⁻¹ (kinetic energy 79% S and 16% Nb) and 4.09 from that at 110 cm⁻¹ (49% Cu and 41% Nb). The lowest vibration that adds 0.1 or more is at 86 cm⁻¹ (39% S, 32% Nb and 29% Cu), and adds 0.11. The polar vibrations' mean frequency, weighted by what each adds and taken over inverse squares, is 141 cm⁻¹.", "The lowest optical vibration's kinetic energy is 34% Cu, 33% Nb and 33% S, and the highest one's 76% S and 22% Nb.", "The structure's symmetry forbids piezoelectricity."], "on_the_method": {"known_error": "In our tests against measurements, in r²SCAN, electronic permittivities over 5, in transition metals' compounds, were typically 16% too high (12 crystals), and static ones from 20 to 40 were 16% off (20, mostly measured at room temperature)."}}, "run_times": {"this_property": ["r²SCAN DFPT Γ-point phonons, permittivity and Born charges with their ground state (20 atoms, 96 k-points, 420-point k-mesh for the density and further k-points of its own for the field's response): 7.5 min on 16 vCPUs (Intel Xeon)."]}}